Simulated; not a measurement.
{"formula": "YF3", "space_group": "Cmcm", "property": "large polarons", "method": {"name": "r²SCAN, by Fröhlich's model and Feynman's solution of it, from the band masses, the Born charges and the vibrations at Γ", "program": "dft", "known_error": "In our tests on six simple semiconductors and halides, the electrons' coupling lay within 20% of the value that follows from measurements in five (listed by Devreese, arXiv:cond-mat/0004497) and was half of it in CuCl (whose measured phonon we took from memory), and holes, edges of d or f bands and compounds of Pb, Bi or Po weren't tested."}, "notes": ["Masses are in electron masses, at the polar phonons' energy from each band edge, and α is the Fröhlich coupling. The model leaves out short-range forces, which can trap a carrier whatever its α.", "Here k is in the reciprocal vectors of the cell that is given.", "The remaining notes are on the crystal's structure and ground state.", "The gap of a halide in r²SCAN is typically 25 to 35% too narrow, by our tests."], "caution": "Some of these results are doubtful; see the notes after them.", "values": {"electron_frohlich_coupling": 5.38, "electron_polaron_binding_meV": 346, "electron_polaron_mass_m_e": null, "hole_frohlich_coupling": null, "hole_polaron_binding_meV": null, "hole_polaron_mass_m_e": null, "mean_longitudinal_polar_phonon_meV": 59}, "structure": {"cell": {"a": 3.588, "b": 7.747, "c": 6.886}, "sites": [["Y", "4c", 0, 0.2511, 0.25], ["F", "4c", 0, 0.5506, 0.25], ["F", "8f", 0, 0.1565, 0.5663]], "relaxed_in": "r²SCAN", "starting_structure": "a calculated one from the Open Quantum Materials Database"}, "ground_state": {"method": "r²SCAN", "program": "dft", "energy_above_hull_meV_per_atom": 27, "magnetic_order": "none"}, "notes_on_the_results": {"notes": ["ε∞ is 2.57 and ε₀ is 9.52, and 1/ε∞ − 1/ε₀, as a mean over directions, is 0.284. The longitudinal polar modes that screen most lie at about 60 meV.", "Electrons, at the zone-boundary point k = (0, 1, 0): the conductivity mass is 1.5, and α uses ⟨√m⟩² = 1.6. Summed over the polar modes, α is 5.38, and with a mean phonon of 59 meV the length √(ħ/2mω) is 6.4 Å. The polaron is bound by 346 meV, and its mass is 7.9. With the band's anisotropy, the coupling is taken to add to the polaron's mass as α = 5.55 would in a round band. The polaron's mass counts as no value, since at so strong a coupling it rises steeply with any error in α, and the carrier may trap itself.", "Holes, at Γ: the conductivity mass is 3.1, and α uses ⟨√m⟩² = 4.0. Summed over the polar modes, α is 8.62, and with a mean phonon of 59 meV the length √(ħ/2mω) is 4.0 Å. The polaron is bound by 640 meV, and its mass is 1200. With the band's anisotropy, the coupling is taken to add to the polaron's mass as α = 12.83 would in a round band. By direction and band, the masses run from about 1.0 to 8.3 or more, so one mass stands for them only roughly. The polaron's binding and mass are unsure, since so strongly coupled a carrier may well trap itself and hop, which a large polaron's model doesn't describe. None of these numbers for the holes counts as a value, since in r²SCAN another valley at a point near k = (0, 0.69, 0), or a flat stretch of the band, lies within 0.05 eV of their edge, and the model leaves that out.", "The remaining notes are on the crystal's structure and ground state.", "The crystal lies 27 meV per atom above another structure of this formula, a measured one (COD 4124705) in space group Pnma."]}, "run_times": {"this_property": ["r²SCAN DFPT Γ-point phonons, permittivity and Born charges with their ground state (8 atoms, 120 k-points, further k-points of its own for the field's response): 11 s on 16 vCPUs (AMD EPYC).", "r²SCAN single point with band energies, 5 runs (8 atoms, 120 k-points): from 4 s (bands at 15 k-points) to 8 s (bands at 56 k-points) on 4 vCPUs (Intel Xeon), summing to 29 s.", "Together these used 4.9 vCPU-minutes."]}}